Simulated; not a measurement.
{"formula": "NaV5Br12", "space_group": "P1", "property": "refractive index and optical absorption", "method": {"name": "r²SCAN+U+rVV10 by independent particles, moved to HSE06's gap, without excitons, local fields, phonons or spin–orbit coupling", "program": "dft", "known_error": "We have no test on magnets, and in our tests on 54 other crystals with direct gaps over 1.2 eV, it missed the refractive index measured below the gap by 3% on average."}, "notes": ["HSE06 can hold up moments and open a false gap in a compound that is really a metal, as many with one d electron or a mixed valence are.", "The onsets share the error of HSE06's gap. In our tests on 44 magnetic insulators of 3d metals, HSE06 missed the measured gap, mostly an edge of absorption, by 0.7 eV on average, and was usually too wide.", "Coordinates of k are in the reciprocal axes of the conventional cell.", "The remaining notes are on the crystal's structure and ground state.", "The crystal's structure is within 0.1 Å of space group C2/m.", "In our tests on five chlorides and bromides, the gap in r²SCAN with a U was up to 1.5 eV too narrow.", "r²SCAN+U+rVV10 can choose the wrong magnetic order, or give one to a crystal that really has none.", "With a U, an order of the d orbitals can distort a crystal far more than it really does."], "caution": "Some of these results are doubtful; see the notes after them.", "structure": {"cell": {"a": 6.606, "b": 6.618, "c": 12.62, "alpha": 95.1, "beta": 94.88, "gamma": 119.94}, "sites": [["Na", "1a", 0, 0, 0], ["V", "1a", 0.1665, 0.834, 0.5], ["V", "1a", 0.3325, 0.6648, 1], ["V", "1a", 0.5004, 0.5003, 0.5], ["V", "1a", 0.6657, 0.3314, 0], ["V", "1a", 0.8337, 0.1666, 0.4999], ["Br", "1a", 0.0486, 0.4071, 0.1216], ["Br", "1a", 0.1276, 0.1276, 0.3797], ["Br", "1a", 0.2055, 0.539, 0.6185], ["Br", "1a", 0.3179, 0.3259, 0.8784], ["Br", "1a", 0.4009, 0.0316, 0.1219], ["Br", "1a", 0.4622, 0.794, 0.3814], ["Br", "1a", 0.54, 0.2075, 0.6192], ["Br", "1a", 0.5901, 0.9503, 0.878], ["Br", "1a", 0.6754, 0.6827, 0.1215], ["Br", "1a", 0.7938, 0.4599, 0.3808], ["Br", "1a", 0.8722, 0.8738, 0.6203], ["Br", "1a", 0.9668, 0.6017, 0.8785]], "relaxed_in": "r²SCAN+U+rVV10 (U = 1 eV on V)", "starting_structure": "a guess, made by putting other elements into another crystal's structure, and relaxing or resizing it with learned potentials"}, "values": {"refractive_index_at_long_wavelengths": 2.03, "electronic_permittivity": 4.11, "refractive_index_at_589_nm": 1.91, "refractive_index_at_589_nm_by_polarisation": {"nearly perpendicular to the ac plane": 1.86, "nearly perpendicular to the ab plane": 1.94, "at 3° from a": 1.95}, "birefringence_at_long_wavelengths": 0.144, "birefringence_at_589_nm": 0.092, "abbe_number": null, "onset_of_direct_absorption_at_1_per_μm_eV": 1.4, "onset_above_band_gap_eV": 0.06, "onset_of_direct_absorption_at_10_per_μm_eV": 1.55, "direct_absorption_at_589_nm_per_μm": 0, "efficiency_of_an_ideal_solar_cell_0.5_μm_thick_by_direct_absorption_percent": 16.2}, "ground_state": {"method": "r²SCAN+U+rVV10", "program": "dft", "energy_above_hull_meV_per_atom": 8, "magnetic_order": "ferrimagnetic", "kind_of_order_is_decided_in_this_method": false}, "notes_on_the_results": {"notes": ["Every transition is moved up by 1.11 eV, which makes the least direct gap 1.34 eV, as in HSE06. That is also its band gap. The calculated cell is nearly 3 copies of a smaller one, whose bands it folds together, so the least direct gap here may be an indirect gap of that smaller cell.", "The transition across r²SCAN+U+rVV10's least direct gap, at the zone-boundary point k = (0, 0.5, 0) in this cell's folded zone, is forbidden or nearly so: its Kane energy 2|p|²/m is under 0.01 eV. No transition at that point up to 3.0 eV higher has a mean Kane energy of 1 eV.", "The polarisations' onsets lie close together: their spread, from where one reaches 1 per μm to where all do, is 0.03 eV.", "Up to 8 eV, the mean ε₂, smoothed by 0.1 eV, has peaks of 2.3 at 1.6 eV, 0.67 at 3.3 eV, 3.3 at 6.4 eV and 4.7 at 7.4 eV.", "The mean index rises by 0.2101 from 656 to 486 nm, for an Abbe number of 4.4, which doesn't count, since the crystal absorbs at or near those wavelengths.", "Sunlight (AM1.5G) offers 35.0 mA/cm² above the band gap of 1.34 eV, of which a film 500 nm thick on a mirror, with no reflection at its front, absorbs 17.1. With only the radiative loss of a perfect absorber with that gap, a film's efficiency would be 16.2%. That is as uncertain as the absorption near the edge.", "The shift exceeds the gap that it corrects, so the strength of the absorption near the edge is uncertain. Where that absorption is strong, the index is uncertain too, even at long wavelengths. In a magnet one shift for all transitions is crude, and those within an ion's own shell, which colour many such crystals, are missing. Local fields would lower the index and the absorption most for light polarised perpendicular to its layers. In our tests on four layered semiconductors, that index less the one within the layers was 0.2 to 0.6 too high, so a large birefringence may be half the real one, and a small one many times too small or of the wrong sign.", "The remaining notes are on the crystal's structure and ground state.", "The crystal's relaxation began in space group C2/m with 18 atoms in the primitive cell, and didn't keep that symmetry.", "The magnetic order is undecided, since the lowest states are too close to rank with confidence."]}, "run_times": {"this_property": ["HSE06 single point with band energies (18 atoms, 24 k-points, bands at 4 k-points, spin-polarised): 3.3 min on 32 vCPUs (Intel Xeon).", "r²SCAN+U+rVV10 single point with independent-particle optics (18 atoms, 224 k-points, 193 bands, k·p interpolation between the k-points, spin-polarised): 11 min on 16 vCPUs (Intel Xeon).", "r²SCAN+U+rVV10 single point with independent-particle optics (18 atoms, 224 k-points, 1 k-point for the optics, 48 empty bands, spin-polarised): 16 min on 16 vCPUs (Intel Xeon).", "Together these used 8.8 vCPU-hours."]}}